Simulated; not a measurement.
{"formula": "BaRuV2O8", "space_group": "P-3", "property": "electric field gradients and quadrupole couplings", "method": {"name": "r²SCAN", "program": "dft", "known_error": "In our tests on 74 crystals, none a known magnet or with a U, 83 quadrupole couplings lay typically 10% from the measured ones, but small ones can be far off, and in four salts with nearly degenerate d orbitals Fe's Mössbauer splittings were mostly 1.6 to 3 times too large."}, "notes": ["The gradients are for atoms at rest. Vzz is the tensor's principal value of largest size. A coupling is the size of eQVzz/h, for the isotope's tabulated quadrupole moment Q (Stone, IAEA, INDC(NDS)-0833, 2021). A site's number counts its element's sites in the structure's order.", "The remaining notes are on the crystal's structure and ground state.", "r²SCAN can choose the wrong magnetic order, or give one to a crystal that really has none."], "caution": "Some of these results are doubtful; see the notes after them.", "structure": {"cell": {"a": 5.33, "c": 7.288}, "sites": [["Ba", "1a", 0, 0, 0], ["Ru", "1b", 0, 0, 0.5], ["V", "2d", "1/3", "2/3", 0.2681], ["O", "2d", "1/3", "2/3", 0.0416], ["O", "6g", 0.0772, 0.32, 0.335]], "relaxed_in": "r²SCAN", "starting_structure": "a calculated one from the Alexandria database"}, "values": {"sites": {"Ba": {"Vzz_1e21_V_per_m2": -8.5, "asymmetry": 0.21, "isotope": "137Ba", "quadrupole_coupling_size_MHz": 48.5, "highest_NQR_line_MHz": 24.4}, "Ru": {"Vzz_1e21_V_per_m2": 15.2, "asymmetry": 0.16, "isotope": "101Ru", "quadrupole_coupling_size_MHz": 169, "highest_NQR_line_MHz": 50.4}, "V": {"Vzz_1e21_V_per_m2": 1.28, "asymmetry": 0.41, "Vzz_axis": "at 33° to its shortest bond (to O)", "isotope": "51V", "quadrupole_coupling_size_MHz": 1.61, "highest_NQR_line_MHz": 0.339}, "O1": {"Vzz_1e21_V_per_m2": -0.78, "asymmetry": 0.94, "isotope": "17O", "quadrupole_coupling_size_MHz": 0.482, "highest_NQR_line_MHz": 0.129}, "O2": {"Vzz_1e21_V_per_m2": 5.96, "asymmetry": 0.5, "isotope": "17O", "quadrupole_coupling_size_MHz": 3.69, "highest_NQR_line_MHz": 1.06}}}, "ground_state": {"method": "r²SCAN", "program": "dft", "energy_above_hull_meV_per_atom": 39, "magnetic_order": "antiferromagnetic"}, "notes_on_the_results": {"notes": ["By Löwdin's projections, V's d orbitals hold 3.29 electrons, and dxy + dx²−y² − (dxz + dyz)/2 − dz² is −0.01, with z along the axis of Vzz. These counts move charge from anions to cations, so they compare only between sites with like neighbours, and to about 0.03 electron. A positive imbalance makes Vzz more positive, but uneven p orbitals, which aren't counted, often outweigh it.", "The gradients are those of the magnetic state, whose order, uneven filling of the orbitals or slight distortion can give a site a gradient or an asymmetry that the structure's symmetry forbids. Where it makes a site's atoms differ, the largest is given. Vzz runs from +5.61 to +5.96 at O2. An NQR line leaves out the hyperfine field of that order, which would split it.", "Where the asymmetry is near 1, Vzz's sign and axis say little.", "The remaining notes are on the crystal's structure and ground state.", "In its magnetic order, a distortion strains the crystal by up to 0.8% and shifts atoms by up to 0.07 Å, which is averaged out in the structure that is given.", "Without a U, the gap in r²SCAN of a compound with moments on an open d shell can be several times too narrow.", "The ground state leaves out spin–orbit coupling, which is strong on Ru, and can change or remove the moments, and with them the order and any gap."]}, "run_times": {"this_property": ["r²SCAN single point with electric field gradients (24 atoms, 324 k-points, spin-polarised): 4.6 min on 16 vCPUs (Intel Xeon).", "r²SCAN single point (24 atoms, 324 k-points, spin-polarised): 11 min on 16 vCPUs (Intel Xeon).", "Together these used 4.1 vCPU-hours."]}}